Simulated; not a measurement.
{"formula": "Mg3RuGa2", "space_group": "Immm", "property": "orbital make-up of the electronic states", "method": {"name": "r²SCAN, with Löwdin's projections of the states", "program": "our DFT code", "known_error": "In our tests on 61 crystals, our DFT code and VASP agreed within 0.05 eV on a centre and 1 point on a share nine times in ten, but another choice of orbitals often changes a share by 10 to 60% of itself, and typically moves a centre by 0.1 eV, or by 0.3 for an early metal's d and 0.7 for a metal's p."}, "notes": ["Our DFT code projects the states on free atoms' orbitals, made orthogonal by Löwdin's method, and our own script averages over energy, so counts and shares are approximate.", "A shell's centre is the mean energy of the middle 80% of its filled states, over all its element's atoms, and its marks are the means around their 10% and 90% points. Its count includes its share of the bonds, so a formally empty shell has one too.", "Energies are from the Fermi level, and states are counted down to −12 eV, or −17 for Ga 4s and Ga 4p. A shell may have gaps between its marks, so its centre is a mean and needn't be a level. Weight in a distant band can pull a mark far out, and the centre too.", "Densities of states are of both spins, and are converged to about 5%, except beside narrow peaks and in dips. Those at the Fermi level are averaged over about 0.1 eV, so beside a steep edge they take in its tail.", "The rest of the states lies in shells that aren't named, such as most elements' outer s, or in no orbital, as between the atoms. Most metals' empty p shells aren't projected on, so their neighbours' counts and shares take in part of that weight."], "values": {"filled_shells": {"Ru 4d": {"electrons_per_atom": 7.8, "centre_eV": -2.13, "lower_mark_eV": -4.2, "upper_mark_eV": -0.8}, "Ga 4s": {"electrons_per_atom": 1.4, "centre_eV": -6.62, "lower_mark_eV": -8.6, "upper_mark_eV": -2.5}, "Ga 4p": {"electrons_per_atom": 3.0, "centre_eV": -2.78, "lower_mark_eV": -5.7, "upper_mark_eV": -0.6}}, "states_at_the_fermi_level_per_eV_per_atom": 0.35, "mean_states_per_eV_per_atom_in_ranges_from_the_fermi_level": {"−1.5 to 0 eV": 0.51, "−0.3 to 0 eV": 0.31, "0 to 0.3 eV": 0.39, "0 to 1.5 eV": 0.39}, "shares_at_the_fermi_level_percent": {"Ga 4p": 43, "Ru 4d": 29, "Ga 4s": 5, "the rest": 22}, "states_at_the_fermi_level_per_eV_per_atom_of_its_element": {"Ru 4d": 0.6, "Ga 4s": 0.057, "Ga 4p": 0.45}}, "structure": {"cell": {"a": 3.275, "b": 4.374, "c": 14.832}, "sites": [["Mg", "2a", 0, 0, 0], ["Mg", "4j", 0.5, 0, 0.1832], ["Ru", "2c", 0.5, 0.5, 0], ["Ga", "4j", 0.5, 0, 0.371]], "relaxed_in": "r²SCAN", "starting_structure": "a calculated one from the Alexandria database"}, "ground_state": {"method": "r²SCAN", "program": "our DFT code", "energy_above_hull_meV_per_atom": 37, "magnetic_order": "none"}, "notes_on_the_results": {"notes": ["Within 1.5 eV of the Fermi level the density of states, per eV and atom and averaged over about 0.1 eV, is highest (0.82) at the lower end of that range. Within 1.5 eV of the Fermi level it is lowest (0.26) at the upper end of that range."]}, "run_times": {"this_property": ["Our DFT code, r²SCAN single point with density of states (6 atoms, 11×11×11 k-mesh, 21×21×21 k-mesh for the density of states): 28 s on 16 vCPUs (AMD EPYC)."]}}